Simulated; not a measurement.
{"step": "acac* + O* → CH3C(O)CC(CH3)O* + OH*", "abbreviations": {"acac": "acetylacetonate, C5H7O2"}, "face": "Mo(110)", "about": "Part of a network of reactions for the thermal atomic layer deposition of Mo on itself. The slab was cut from the crystal at rev-vdW-DF2's lattice (a = 3.149 Å), and is 6.7 Å thick, with its lowest 50% of atoms held. In rev-vdW-DF2's tests of this slab with Cl, CO and an adatom, a finer k-mesh than the energies' moved an energy of adsorption by up to 0.03 eV (1.5%), a wider cell (where the site was the same) by 0.02 eV (0.8%), and more held layers by 0.02 eV (0.9%), where the percentages are of those energies' mean size. ", "method": "Plane-wave PAW DFT in our DFT code. rev-vdW-DF2 made the structures and vibrations, from starts that learned potentials proposed, and r²SCAN+rVV10, optB88-vdW and RPBE are single points on those structures. optB88-vdW is close kin to rev-vdW-DF2, so their agreement shows little, and RPBE has no dispersion, so it binds large fragments too weakly. A star marks what is adsorbed. Each fragment is alone in its cell on a clean face, where a film that grows is crowded and rough. Energies are electronic, with no zero-point energy unless they say so. The slab is Mo64, with its lowest 32 atoms held, in a cell of 1.12 nm² by 25 Å, with a dipole correction. Its k-mesh is 2×2 shifted for structures and 3×3 for energies, which are extrapolated from a Gaussian smearing of 0.2 eV. Each energy had a search for lower electronic states. rev-vdW-DF2's also tested for a magnet, and the other methods have spin only where it found one. Wavenumbers are with the slab held still, so by the reduced mass the stretch of a bond to one of its atoms is too low, by up to about half where that atom is much the lighter. Reactants and products are each at their lowest found, and apart, from runs that aren't among those timed here. Atoms count as bonded within 1.22 times the sum of their covalent radii plus 0.1 Å, and hollows of different stacking aren't told apart.", "search": "The learned potential PET-MAD began 18 scans and 40 guesses with the bonds half made, and refined the lowest, which it also tried at 24 other places. Another learned potential climbed from 32 copies of the lowest tops. DFT tried 3 of the lowest paths, and a lower one may exist. Moves between sites and conformers are taken to be faster than the step. One calculator jumped between all these structures, which is the likely cause of any warning on its trajectory's energy.", "known_errors": ["Against 15 barriers of small molecules on Ru, Rh, Ir and NiAl, derived from measurements (three are those of functionals that match molecular beams, one of them RPBE), the mean absolute error was 0.41 eV (46% of the mean size) in rev-vdW-DF2, 0.50 (55%) in r²SCAN+rVV10, 0.35 (39%) in optB88-vdW and 0.16 (18%) in RPBE. On average rev-vdW-DF2 put the 7 from the gas 0.56 eV (77%) too low, the 5 splittings on the surface 0.29 eV (31%) too low and the 3 recombinations 0.28 eV (22%) too high. In rev-vdW-DF2, 29 differences between them of over 0.2 eV (0.87 on average) were 58% off, and 86% had the right sign. So rev-vdW-DF2 missed our pass mark (0.2 eV and 25%, with differences under 50% off and 85% right in sign). RPBE met it. Trends between faces are barely tested. No measured case had a halogen, a precursor or a large ligand, or was on Mo or a silicide.", "A random 162 steps were searched again on PET-MAD alone, about three times as hard and from another seed. In rev-vdW-DF2 its top was over 0.1 eV lower (about 14% of a typical barrier) in 24, and that much higher in 11. Only 10 of the lower ones were converged saddles that lead to the products, and those were at most 0.5 eV lower.", "As a test of the program alone, VASP made r²SCAN+rVV10 single points on the same structures for 1099 steps of smaller fragments without spin. Its barriers differed from our DFT code's by a mean 0.004 eV (0.6% of their mean size), and by at most 0.03."], "outcome": "The top is a saddle that was converged on DFT's forces, with a negative curvature along its mode. DFT relaxations from its two sides gave the structures before and after it. Those could stop at 0.05 eV/Å, so either may be a shelf and no true minimum.", "top_above_the_reactants_eV": {"rev-vdW-DF2": 1.54, "r²SCAN+rVV10": 1.54, "optB88-vdW": 1.69, "RPBE": 1.65, "range": "0.15 eV, 9% of their mean size (0.15 eV without RPBE)"}, "reaction_energy_eV": {"rev-vdW-DF2": 0.59, "r²SCAN+rVV10": 0.63, "optB88-vdW": 0.65, "RPBE": 0.53, "range": "0.12 eV, 20% of their mean size (0.06 eV without RPBE)", "signs": "agree"}, "rates": {"about": "By transition-state theory, at kT/h over the highest in free energy of the top and the two sides, with no tunnelling, diffusion or count of equivalent paths. Where two fragments meet, a constant is per site, and is to be multiplied by both coverages. The adsorbate's atoms vibrate harmonically on a rigid slab, with imaginary modes and those under 50 cm⁻¹ raised to that, which understates the entropy of what is loosely bound.", "°C": [200, 300, 400], "forward": {"rev-vdW-DF2_zero_point_change_to_the_top_eV": -0.15, "rev-vdW-DF2_prefactor_over_the_top_at_300_°C_per_s": "7.5e+12", "log10_rate_constant_per_s": {"rev-vdW-DF2": [-2.0, 0.7, 2.6], "r²SCAN+rVV10": [-2.0, 0.7, 2.5], "optB88-vdW": [-3.5, -0.6, 1.4], "RPBE": [-3.1, -0.2, 1.8], "range": [1.5, 1.3, 1.2], "range_without_RPBE": [1.5, 1.3, 1.2]}}, "backward": {"rev-vdW-DF2_zero_point_change_to_the_top_eV": -0.13, "rev-vdW-DF2_prefactor_over_the_top_at_300_°C_per_s": "1.7e+12", "log10_rate_constant_per_s": {"rev-vdW-DF2": [3.5, 5.1, 6.1], "r²SCAN+rVV10": [3.9, 5.4, 6.4], "optB88-vdW": [2.5, 4.2, 5.4], "RPBE": [1.7, 3.6, 4.9], "range": [2.2, 1.8, 1.5], "range_without_RPBE": [1.4, 1.2, 1.0]}}}, "in_rev-vdW-DF2": {"apart": {"acac*": "C to 1 Mo (×2); O to 2 Mo (×2); C to 2 Mo", "O*": "O to 3 Mo", "CH3C(O)CC(CH3)O*": "C to 1 Mo (×2); O to 2 Mo (×2); C to 2 Mo", "OH*": "O to 3 Mo"}, "along_the_path": {"before": {"eV_against_the_top_on_the_structures_mesh": -1.26, "parting_C7–H8_Å": 1.11, "forming_H8–O15_Å": 2.42, "bonded": "C to 2 Mo (×3); O to 2 Mo; O to 3 Mo (×2)"}, "top": {"eV_against_the_top_on_the_structures_mesh": 0.0, "parting_C7–H8_Å": 1.62, "forming_H8–O15_Å": 1.31, "bonded": "C to 2 Mo (×3); O to 2 Mo; H to 1 Mo; O to 3 Mo (×2)"}, "after": {"eV_against_the_top_on_the_structures_mesh": -0.89, "parting_C7–H8_Å": 3.33, "forming_H8–O15_Å": 0.97, "bonded": "C to 2 Mo (×3); O to 2 Mo; O to 3 Mo (×2)"}}, "at_the_top": {"bonds_to_the_slab_Å": {"C5–Mo(s)": [2.41, 2.67], "O6–Mo(s)": [2.14, 2.15], "C7–Mo(s)": [2.23, 2.23], "H8–Mo(s)": [1.94], "C9–Mo(s)": [2.44, 2.46], "O14–Mo(s)": [2.15, 2.17, 2.31], "O15–Mo(s)": [2.13, 2.15, 2.19]}, "own_bonds_Å": {"C1–C5": 1.51, "C5–O6": 1.4, "C5–C7": 1.45, "C7–C9": 1.47, "C9–C10": 1.51, "C9–O14": 1.44}, "bader_charge_e": -2.71, "bader_charges_e": {"C1": 0.04, "C5": 0.33, "O6": -1.1, "C7": -0.48, "C9": 0.2, "C10": 0.04, "O14": -1.11, "O15": -1.09}, "work_function_eV": {"clean": 4.84, "with_it": 4.22}, "d_band_centre_of_the_bonded_atoms_when_clean_eV": -0.21, "largest_move_of_a_slab_atom_Å": 0.14, "wavenumbers_cm-1": "1610i 110 126 133 153 161 190 257 285 292 300 302 320 336 390 400 441 472 524 566 588 756 814 904 958 989 1003 1020 1065 1124 1195 1315 1345 1357 1409 1415 1425 1434 1443 2918 2920 2994 3001 3042 3065", "structure_Å": "C1 0.00 0.00 3.33; H2 0.49 0.97 3.45; H3 -0.59 -0.22 4.24; H4 0.79 -0.76 3.24; C5 -0.89 -0.05 2.11; O6 -1.12 -1.37 1.71; C7 -1.94 0.89 1.81; H8 -3.51 0.48 1.84; C9 -1.76 2.34 1.97; C10 -1.26 3.05 3.20; H11 -0.20 2.87 3.38; H12 -1.39 4.14 3.07; H13 -1.84 2.74 4.09; O14 -2.93 2.98 1.43; O15 -4.74 0.33 1.44; Mo(s) -0.52 1.27 0.13; Mo(s) 0.33 -1.36 0.13; Mo(s) -2.40 -1.39 -0.02; Mo(s) -3.27 1.16 0.04; Mo(s) -1.48 3.80 0.04; Mo(s) -4.29 3.88 0.02; Mo(s) -6.07 1.28 0.07; Mo(s) -5.04 -1.32 0.09"}}, "run_times": ["a search for a fragment's poses with the learned potential PET-MAD (78 atoms): 372 s on 16 vCPUs (AMD EPYC).", "a search for a step's saddles with the learned potential PET-MAD (79 atoms): 619 s on 16 vCPUs (AMD EPYC).", "rev-vdW-DF2 search for a saddle and its ends in our DFT code, with the learned potential PET-MAD choosing the steps (79 atoms): 1,261 s on 16 vCPUs (AMD EPYC).", "rev-vdW-DF2 relaxation of a slab in our DFT code (64 atoms): 29 s on 16 vCPUs (AMD EPYC).", "rev-vdW-DF2 single point on a slab in our DFT code, with a search for lower electronic states, 3 runs (64 to 79 atoms): 20 to 470 s each on 16 vCPUs (AMD EPYC).", "r²SCAN+rVV10 single point on a slab in our DFT code, with a search for lower electronic states, 2 runs (64 to 79 atoms): 166 to 271 s each on 16 vCPUs (AMD EPYC).", "optB88-vdW single point on a slab in our DFT code, with a search for lower electronic states, 2 runs (64 to 79 atoms): 41 to 85 s each on 16 vCPUs (AMD EPYC).", "RPBE single point on a slab in our DFT code, with a search for lower electronic states, 2 runs (64 to 79 atoms): 45 to 60 s each on 16 vCPUs (AMD EPYC).", "searches for saddles and their ends with a learned potential, and not DFT (79 atoms): 14 s on one shared H100.", "rev-vdW-DF2 force constants of an adsorbate by finite differences in our DFT code, 3 runs (79 atoms): 404 to 709 s each on 16 vCPUs (AMD EPYC)."]}